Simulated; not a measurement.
{"material": "amorphous Al₄₉La₃₄Ba₁₇ oxide", "family": "amorphous high-κ oxides", "design": {"base": "Al", "second": "Ba", "second_percent": 17, "third": "La", "third_percent": 34, "fourth": null, "fourth_percent": 0, "nitrogen": 0}, "nominal_atomic_percent": {"Al": 20.29, "Ba": 7.04, "La": 14.08, "O": 58.59}, "method": "One cell of this glass, which learned potentials quenched from the melt and DFT then relaxed. One cell's values scatter about the glass's. Springs kept the hot anions from pairing. So fast a quench leaves more disorder than a real glass has, and the composition may really crystallise or unmix. VASP then calculated the cells in r²SCAN+rVV10 at one k-point, without spin. A cell counts as relaxed if no force is over 0.15 eV/Å. A learned potential proposes how the ions follow a strain or a field, and directions in which it slides are pinned. That can leave one cell's modulus a fifth too high. The moduli are Voigt's averages, an upper bound. Neighbours are counted within 1.32 times the cation's usual distance to its three nearest anions, and their means are over the cations. The mean bond length averages each kind of bond's median. The formation energy is from the elements' crystals and molecules, whose runs had their own cutoff and k-meshes, with no correction. The electrons' responses are plain r²SCAN's. The spectrum is of independent electrons on a finer mesh, with the empty bands raised by HSE06's shift. Tauc's line is fitted where α is 30,000 to 200,000 per cm, and no gap is given where it ends well below the cells' lowest transitions. The index is at 633 nm, from ε∞ in a finite field, with that spectrum's dispersion.", "check_against_measurements": {"summary": "Against measurements on dense films and bulk glasses of oxides and oxynitrides, this method's mean error, and its root-mean-square error in a change, were: density 1% low and 5% (45 cases); Young's modulus 18% low and 21% (29 cases); index 1% high and 3% (34 cases); dielectric constant κ 3% low and 37% (76 cases); Tauc gap 13% low and 23% (31 cases, and 1 with no value). Over amorphous materials of all sorts, they were 1% high and 2% for 50 bond lengths, and 1% high and 13% for 53 coordination numbers. No formation energy or thermal conductivity was compared.", "properties": {"density": {"bar": "met", "least_change_taken_as_resolved": "12%"}, "Young's modulus": {"bar": "missed, with an error in a change of 21% (23% among films), against a bar of 11% and 64% for predicting no change", "least_change_taken_as_resolved": "26%"}, "refractive index": {"bar": "missed, with an error in a change of 4.1% among films, against a bar of 3.5% and 19% for predicting no change", "least_change_taken_as_resolved": "7%"}, "dielectric constant κ": {"bar": "missed, with an error in a change of 37% (45% among films), against a bar of 15% and 90% for predicting no change", "least_change_taken_as_resolved": "57%"}, "Tauc gap": {"bar": "missed, with an error in a change of 23%, against a bar of 9% and 39% for predicting no change", "least_change_taken_as_resolved": "26%"}, "mean bond length": {"bar": "missed, with an error in a change of 2.7% among films, against a bar of 2% and 22% for predicting no change", "least_change_taken_as_resolved": "4%"}, "mean coordination number": {"bar": "missed, with an error in a change of 13% (15% among films), against a bar of 10% and 69% for predicting no change", "least_change_taken_as_resolved": "17%"}}}, "known_limit": "In the comparison with measurements, five of nine films with much La or Zr had a calculated κ of 1.6 to 1.8 times the measured one, though two of LaLuO₃ had a third too little. So a rise in κ that comes from adding either may not be real.", "atoms_in_the_cell": {"Al": 20, "Ba": 7, "La": 14, "O": 58}, "density_g_per_cm3": 4.877, "youngs_modulus_gpa": 92.13, "mean_coordination": 5.585, "mean_bond_length_angstrom": 2.313, "formation_energy_ev_per_atom": -3.431, "static_dielectric_constant": 16.256, "refractive_index": 1.853, "tauc_gap_ev": 5.571, "bulk_modulus_gpa": 80.591, "shear_modulus_gpa": 35.179, "electronic_dielectric_constant": 3.356, "hse06_gap_between_levels_at_gamma_ev": 5.0, "failures": [], "structure_from_the_learned_potential": {"cubic_cell_side_angstrom": 11.427, "positions_angstrom": {"Al": [[10.442, 9.376, 0.793], [6.977, 2.783, 3.745], [1.694, 5.15, 3.284], [7.178, 4.651, 7.485], [11.422, 7.705, 3.614], [2.656, 1.042, 11.199], [11.206, 0.78, 1.122], [5.198, 1.979, 7.904], [5.504, 7.343, 6.503], [1.188, 3.609, 0.465], [4.677, 0.977, 5.22], [3.151, 7.682, 4.482], [2.491, 2.767, 9.059], [6.899, 5.678, 10.768], [5.187, 2.969, 10.697], [6.645, 0.358, 9.815], [5.736, 9.581, 4.407], [6.95, 4.639, 1.931], [4.541, 9.867, 11.353], [4.796, 7.567, 9.316]], "Ba": [[10.73, 11.38, 9.026], [7.421, 0.686, 1.367], [3.806, 4.575, 6.249], [2.199, 10.334, 2.825], [3.389, 10.329, 7.651], [10.3, 3.113, 3.185], [3.768, 2.708, 2.623]], "La": [[0.085, 8.787, 6.652], [1.445, 1.636, 5.741], [9.342, 7.064, 9.074], [7.424, 9.985, 7.34], [8.216, 6.486, 4.631], [1.607, 6.049, 9.123], [1.635, 8.979, 10.813], [3.981, 6.307, 0.998], [8.632, 1.843, 6.447], [9.282, 10.489, 3.778], [10.897, 4.282, 7.271], [9.216, 3.247, 10.445], [10.178, 6.224, 0.916], [7.042, 8.262, 1.327]], "O": [[3.108, 10.875, 0.316], [10.648, 8.208, 10.917], [3.948, 1.629, 6.703], [5.686, 7.027, 10.708], [3.054, 6.276, 3.429], [1.872, 3.83, 10.31], [6.076, 10.655, 11.07], [8.684, 4.688, 6.547], [1.976, 6.819, 11.246], [10.096, 8.24, 4.668], [4.305, 2.961, 9.079], [2.114, 4.464, 1.689], [10.504, 5.151, 9.627], [6.545, 2.989, 7.393], [10.957, 4.01, 0.753], [11.365, 6.561, 7.366], [6.214, 5.748, 6.493], [3.965, 9.05, 9.89], [2.17, 1.084, 9.514], [6.057, 6.123, 2.177], [3.838, 7.23, 6.009], [3.783, 6.305, 8.664], [1.454, 8.257, 4.508], [1.782, 3.402, 7.582], [7.802, 4.366, 3.582], [5.773, 8.236, 7.99], [3.233, 0.777, 4.232], [9.905, 2.381, 8.38], [4.526, 8.668, 1.185], [9.768, 1.49, 0.463], [11.121, 0.477, 2.855], [6.302, 2.977, 2.125], [8.19, 7.008, 11.068], [9.477, 8.994, 7.852], [5.576, 2.384, 4.676], [8.733, 7.005, 2.534], [5.558, 10.926, 5.566], [8.058, 4.682, 0.57], [0.981, 11.073, 6.706], [0.067, 10.71, 0.23], [11.382, 8.629, 2.115], [1.856, 3.817, 4.412], [8.158, 11.364, 9.075], [8.238, 1.593, 3.896], [5.582, 0.351, 8.424], [5.519, 4.548, 11.333], [4.113, 9.065, 4.013], [1.371, 8.706, 8.648], [0.106, 5.963, 3.264], [6.922, 9.972, 3.192], [6.543, 8.262, 5.366], [8.926, 11.065, 5.958], [7.477, 5.137, 9.153], [8.924, 9.91, 1.376], [4.011, 2.051, 0.179], [6.669, 1.999, 10.482], [10.704, 2.519, 5.64], [1.308, 1.761, 0.785]]}}, "structure_relaxed_by_dft": {"cubic_cell_side_angstrom": 11.419, "positions_angstrom": {"Al": [[10.428, 9.378, 0.786], [6.969, 2.787, 3.753], [1.696, 5.136, 3.271], [7.176, 4.659, 7.479], [11.411, 7.694, 3.592], [2.653, 1.045, 11.187], [11.203, 0.788, 1.129], [5.209, 1.983, 7.897], [5.489, 7.332, 6.511], [1.194, 3.609, 0.457], [4.672, 0.975, 5.223], [3.146, 7.674, 4.486], [2.51, 2.774, 9.04], [6.895, 5.678, 10.768], [5.191, 2.972, 10.692], [6.641, 0.346, 9.819], [5.724, 9.574, 4.41], [6.95, 4.646, 1.942], [4.521, 9.858, 11.341], [4.808, 7.567, 9.326]], "Ba": [[10.702, 11.341, 9.018], [7.418, 0.684, 1.376], [3.809, 4.562, 6.186], [2.204, 10.315, 2.812], [3.37, 10.325, 7.645], [10.295, 3.127, 3.189], [3.768, 2.698, 2.612]], "La": [[0.076, 8.764, 6.636], [1.45, 1.633, 5.726], [9.336, 7.042, 9.064], [7.398, 9.973, 7.34], [8.19, 6.503, 4.633], [1.634, 6.042, 9.121], [1.628, 8.985, 10.809], [3.973, 6.3, 1.01], [8.64, 1.831, 6.436], [9.266, 10.475, 3.778], [10.901, 4.265, 7.282], [9.208, 3.248, 10.45], [10.194, 6.229, 0.899], [7.022, 8.27, 1.315]], "O": [[3.096, 10.868, 0.309], [10.622, 8.225, 10.884], [3.945, 1.629, 6.706], [5.695, 7.043, 10.726], [3.061, 6.247, 3.454], [1.875, 3.827, 10.292], [6.065, 10.637, 11.08], [8.699, 4.762, 6.574], [1.942, 6.817, 11.259], [10.093, 8.252, 4.645], [4.321, 2.967, 9.071], [2.13, 4.46, 1.678], [10.504, 5.14, 9.634], [6.561, 2.989, 7.374], [10.957, 4.014, 0.752], [11.415, 6.537, 7.35], [6.198, 5.74, 6.486], [3.959, 9.045, 9.871], [2.178, 1.092, 9.494], [6.057, 6.133, 2.183], [3.821, 7.231, 6.022], [3.803, 6.297, 8.681], [1.446, 8.244, 4.49], [1.802, 3.422, 7.566], [7.797, 4.371, 3.594], [5.795, 8.215, 7.996], [3.231, 0.768, 4.23], [9.892, 2.367, 8.386], [4.458, 8.651, 1.176], [9.754, 1.497, 0.486], [11.12, 0.469, 2.863], [6.302, 2.983, 2.128], [8.189, 7.006, 11.068], [9.424, 8.915, 7.781], [5.56, 2.387, 4.675], [8.732, 6.998, 2.534], [5.559, 10.919, 5.573], [8.051, 4.688, 0.573], [0.969, 11.05, 6.664], [0.067, 10.712, 0.238], [11.38, 8.604, 2.082], [1.842, 3.783, 4.384], [8.153, 11.314, 9.094], [8.235, 1.596, 3.903], [5.589, 0.353, 8.42], [5.514, 4.555, 11.328], [4.104, 9.056, 4.015], [1.344, 8.734, 8.648], [0.113, 5.954, 3.247], [6.91, 9.958, 3.189], [6.525, 8.259, 5.375], [8.915, 11.054, 5.965], [7.466, 5.142, 9.15], [8.91, 9.907, 1.368], [4.013, 2.048, 0.173], [6.671, 1.994, 10.478], [10.694, 2.53, 5.636], [1.305, 1.768, 0.776]]}}, "run_times": ["melt and quench on the learned potential PET-MAD-S 1.6 (with VASP's single points, to correct its pressure), 6 runs (99 atoms): 3,265 to 5,814 s each on 4 vCPUs (Intel Xeon).", "r²SCAN+rVV10 relaxation in VASP, 6 runs (99 atoms): 350 to 1,451 s each on 16 vCPUs (AMD EPYC, Intel Xeon).", "r²SCAN response to a field in VASP, 4 runs (99 atoms): 1,360 to 2,567 s each on 16 vCPUs (AMD EPYC, Intel Xeon).", "r²SCAN+rVV10 force constants in VASP, 4 runs (99 atoms): 725 to 2,033 s each on 16 vCPUs (AMD EPYC, Intel Xeon).", "r²SCAN+rVV10 elastic constants in VASP, 6 runs (99 atoms): 1,333 to 1,733 s each on 16 vCPUs (AMD EPYC, Intel Xeon).", "HSE06 levels in VASP, 4 runs (99 atoms): 286 to 459 s each on 16 vCPUs (AMD EPYC).", "r²SCAN optical spectrum in VASP, 4 runs (99 atoms): 929 to 1,384 s each on 16 vCPUs (AMD EPYC)."]}